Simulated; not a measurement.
{"formula": "Ti2MnSi2", "space_group": "P4/mbm", "property": "electric field gradients and quadrupole couplings", "method": {"name": "r²SCAN", "program": "dft", "known_error": "In our tests on 74 crystals, none a known magnet or with a U, 83 quadrupole couplings lay typically 10% from the measured ones, but small ones can be far off, and in four salts with nearly degenerate d orbitals Fe's Mössbauer splittings were mostly 1.6 to 3 times too large."}, "notes": ["The gradients are for atoms at rest. Vzz is the tensor's principal value of largest size. A coupling is the size of eQVzz/h, for the isotope's tabulated quadrupole moment Q (Stone, IAEA, INDC(NDS)-0833, 2021).", "The gradients are those of the magnetic state, whose order, uneven filling of the orbitals or slight distortion can give a site a gradient or an asymmetry that the structure's symmetry forbids. Where it makes a site's atoms differ, the largest is given. An NQR line leaves out the hyperfine field of that order, which would split it.", "The remaining notes are on the crystal's structure and ground state.", "r²SCAN can give a metal moments that are too large, or that the real one lacks, and can choose the wrong order."], "caution": "Some of these results are doubtful; see the notes after them.", "values": {"sites": {"Ti": {"Vzz_1e21_V_per_m2": -1.17, "asymmetry": 0.48, "isotope": "49Ti", "quadrupole_coupling_size_MHz": 7.0, "highest_NQR_line_MHz": 1.46}, "Mn": {"Vzz_1e21_V_per_m2": 0.3, "asymmetry": 0.0, "Vzz_axis": "along c", "isotope": "55Mn", "quadrupole_coupling_size_MHz": 2.38, "highest_NQR_line_MHz": 0.714}, "Si": {"Vzz_1e21_V_per_m2": 1.52, "asymmetry": 0.9}}}, "structure": {"cell": {"a": 6.354, "c": 3.592}, "sites": [["Ti", "4g", 0.1711, 0.6711, 0], ["Mn", "2b", 0, 0, 0.5], ["Si", "4h", 0.3695, 0.8695, 0.5]], "relaxed_in": "r²SCAN", "starting_structure": "a calculated one from the Alexandria database"}, "ground_state": {"method": "r²SCAN", "program": "dft", "energy_above_hull_meV_per_atom": 27, "magnetic_order": "ferromagnetic"}, "notes_on_the_results": {"notes": ["At Mn, a coarser mesh of k-points changes the gradient by 5%.", "By Löwdin's projections, Mn's d orbitals hold 5.72 electrons, and dxy + dx²−y² − (dxz + dyz)/2 − dz² is −0.02, with z along the axis of Vzz. These counts move charge from anions to cations, so they compare only between sites with like neighbours, and to about 0.03 electron. A positive imbalance makes Vzz more positive, but uneven p orbitals, which aren't counted, often outweigh it.", "At Ti and Si, a coarser mesh of k-points may change the gradient by up to a quarter, or by 0.04 × 10²¹ V/m² where it is small.", "Where the asymmetry is near 1, Vzz's sign and axis say little."]}, "run_times": {"this_property": ["r²SCAN single point with electric field gradients, 2 runs (10 atoms, spin-polarised): 16 s (1,200 k-points) and 29 s (2,592 k-points) on 16 vCPUs (AMD EPYC).", "r²SCAN single point (10 atoms, 576 k-points, spin-polarised): 1.8 min on 4 vCPUs (Intel Xeon).", "Together these used 19 vCPU-minutes."]}}